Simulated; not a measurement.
{"formula": "BaTbMn2O6", "space_group": "P2_1/c", "property": "band gap", "method": {"name": "HSE06, without phonons or spin–orbit coupling", "program": "our DFT code", "known_error": "In our tests HSE06 and r²SCAN disagreed on which magnets are half-metals, as on Co₂MnSi and Co₂FeSi, and we have no test of one spin's gap against measurement."}, "notes": ["HSE06 exaggerates a metal's splitting of the spins, and can make a half-metal of one that really has no such gap, or no moments.", "The calculation keeps the crystal's symmetry, so it could miss a gap that needs orbitals or charges to order, or atoms to pair.", "The remaining notes are on the crystal's structure and ground state.", "Tb is calculated as trivalent, with its 4f electrons held in the core, so their moment and levels are left out. Its PAW file is pslibrary's, regenerated with an added f projector that was set by agreement with VASP.", "r²SCAN+U can choose the wrong magnetic order, or give one to a crystal that really has none."], "caution": "The crystal's structure or ground state is in some doubt; see the notes after the results.", "structure": {"cell": {"a": 7.714, "b": 10.994, "c": 5.489, "beta": 90.41}, "sites": [["Ba", "4e", 0.0056, 0.1237, 0.2468], ["Tb", "4e", 0.4923, 0.6177, 0.236], ["Mn", "4e", 0.2574, 0.6244, 0.7522], ["Mn", "4e", 0.2583, 0.1256, 0.7458], ["O", "4e", 0.0001, 0.1343, 0.7558], ["O", "4e", 0.2461, 0.5149, 0.0285], ["O", "4e", 0.2794, 0.0131, 0.0235], ["O", "4e", 0.2944, 0.2394, 0.4626], ["O", "4e", 0.2971, 0.7349, 0.484], ["O", "4e", 0.4998, 0.5975, 0.7978]], "relaxed_in": "r²SCAN+U (U = 1.7 eV on Mn)", "starting_structure": "a calculated one from the Materials Project"}, "values": {"band_gap_eV": 0.0, "gap_of_one_spin_eV": 4.28, "sizes_of_the_largest_moments_within_atomic_spheres_μB": {"Mn": 3.12}}, "ground_state": {"method": "r²SCAN+U", "program": "our DFT code", "energy_above_hull_meV_per_atom": 51, "band_gap_eV": 0.0, "magnetic_order_without_4f_moments": "ferromagnetic"}, "notes_on_the_results": {"notes": ["It is a half-metal in HSE06: the minority spin has a gap of 4.28 eV, with the Fermi level about 2.0 eV above the gap's lower edge.", "In r²SCAN+U it is a half-metal too.", "The remaining notes are on the crystal's structure and ground state.", "The crystal's relaxation began in space group P-1 with 40 atoms in the primitive cell, and ended within 0.03 Å of the higher symmetry of space group P2_1/c.", "The gap depends on the magnetic order: on the k-points of the final runs in r²SCAN+U, an order with opposed spins at +16.9 meV per Mn has a gap of about 0.4 eV, where the given order has none.", "The crystal comes out as a metal with its U, which suits insulators: a U favours moments, and an order of charges or orbitals that would open a gap can be missed."]}, "run_times": {"this_property": ["Our DFT code, HSE06 single point with band energies, 2 runs (40 atoms, 36 k-points, bands at 13 k-points, spin-polarised): 69 min each on 32 vCPUs (Intel Xeon).", "Our DFT code, PBEsol+U single point, 6 runs (40 atoms, 6 k-points, spin-polarised): 58 to 80 s each on 4 vCPUs (Intel Xeon), summing to 7.3 min.", "Our DFT code, PBEsol+U search for the lowest filling of the orbitals (40 atoms, 6 k-points, spin-polarised, light settings): 83 s on 4 vCPUs (Intel Xeon).", "Together these used 74 vCPU-hours."]}}